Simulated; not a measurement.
{"formula": "La2CuAl3", "space_group": "Fmmm", "property": "relaxed structure and formation energy", "method": {"name": "r²SCAN", "program": "dft", "known_error": "On alloys and other crystals with few anions or none in our tests, it missed measured formation enthalpies by 0.05 eV per atom and volumes by 1.5% on average. Its competing phases and elements may have used any of our builds. Put on one zero, their energies agreed within 0.13 meV per atom in nine of ten, but about one magnetic run in fifty ended in another state."}, "notes": ["A learned potential took the relaxation's first steps, and DFT finished it. No distortion of lower symmetry was looked for, except any that an order of spins or orbitals brings, so the crystal may be unstable against one.", "The hull is built from a list of measured and predicted phases of these elements, in the same method. Most of those were relaxed by a learned potential and then loosely by DFT, which in a few left the potential's cell as it was.", "In our tests the cohesive energies of 22 transition metals missed by 0.4 eV per atom on average, and a compound carries its elements' errors in proportion.", "The states at the Fermi level are averaged over about 0.1 eV.", "A label such as La1 counts that element's sites, in the structure's order.", "The formation energy is relative to double hcp La, fcc Cu and fcc Al."], "structure": {"cell": {"a": 8.131, "b": 9.086, "c": 15.721}, "sites": [["La", "8f", 0.25, 0.25, 0.25], ["La", "8g", 0.24, 0, 0], ["Cu", "8i", 0, 0, 0.1676], ["Al", "8i", 0, 0, 0.3313], ["Al", "16m", 0, 0.2493, 0.0851]], "relaxed_in": "r²SCAN", "before_relaxation": {"source": "a calculated one from the Alexandria database", "space_group": "Fmmm", "cell": {"a": 7.917, "b": 9.155, "c": 15.859}, "sites": [["La", "8f", 0.25, 0.25, 0.25], ["La", "8g", 0.2396, 0, 0], ["Cu", "8i", 0, 0, 0.1679], ["Al", "8i", 0, 0, 0.3317], ["Al", "16m", 0, 0.2494, 0.0849]]}}, "values": {"formation_energy_eV_per_atom": -0.403, "energy_above_hull_meV_per_atom": 72, "cohesive_energy_eV_per_atom": 4.16, "band_gap_eV": 0.0, "states_at_fermi_level_per_eV_per_atom": 0.82, "unenhanced_sommerfeld_coefficient_mJ_per_K2_per_mol_of_atoms": 1.94, "density_g_per_cm3": 4.83, "volume_Å3_per_atom": 24.2, "magnetic_order": "none", "dimensions_of_bonding": 3, "is_polar": false, "nearest_neighbours_Å": {"Cu–Al": 2.57, "La–Al": 3.28}, "neighbours": {"La1": "8 Al (4 at 3.29 and 4 at 3.31 Å) and 4 Cu at 3.31 Å", "La2": "10 Al (4 at 3.28, 4 at 3.38 and 2 at 3.39 Å), 2 Cu at 3.28 Å and 1 La at 3.90 Å", "Cu": "3 Al (1 at 2.57 and 2 at 2.61 Å) and 6 La (2 at 3.28 and 4 at 3.31 Å)", "Al1": "1 Cu at 2.57 Å, 2 Al at 2.63 Å and 6 La (4 at 3.31 and 2 at 3.39 Å)", "Al2": "1 Cu at 2.61 Å, 2 Al at 2.63 and 2.68 Å and 6 La (2 at 3.28, 2 at 3.29 and 2 at 3.38 Å)"}, "lowest_mixture_of_other_formulas": [{"formula": "LaAl", "space_group": "Cmcm", "share_of_atoms": 0.429, "formation_energy_eV_per_atom": -0.466, "structure_is_from": "the Materials Project"}, {"formula": "La2Cu5Al5", "space_group": "Pmmm", "share_of_atoms": 0.286, "formation_energy_eV_per_atom": -0.451, "structure_is_from": "Alexandria"}, {"formula": "La3Cu2Al7", "space_group": "R-3m", "share_of_atoms": 0.286, "formation_energy_eV_per_atom": -0.514, "structure_is_by_analogy": true}], "energy_above_that_mixture_meV_per_atom": 72}, "notes_on_the_results": {"notes": ["Another structure of this formula, one from Alexandria in space group P6_3/mmc, lies 35 meV per atom below the crystal. That structure has a formation energy of −0.438 eV per atom and 21.3 Å³ per atom, and is listed with 12 atoms in its primitive cell. On its own mesh of k-points, that structure's gap is zero in r²SCAN.", "No lower state came from starting with parallel or opposed spins."]}, "run_times": {"relaxation_and_ground_state": ["The learned potential PET-MAD, first guess at the structure, which DFT may not use (12 atoms): 16 s on 4 vCPUs (AMD EPYC).", "r²SCAN single point, 8 runs (12 atoms): from 8 s (128 k-points, light settings) to 37 s (128 k-points, spin-polarised, light settings) on 4 vCPUs (AMD EPYC), summing to 2.8 min.", "r²SCAN single point, 4 runs (spin-polarised, light settings): from 18 s (12 atoms, 128 k-points) to 37 s (24 atoms, 72 k-points) on 16 vCPUs (AMD EPYC), summing to 1.7 min.", "r²SCAN relaxation (12 atoms, 147 k-points, 6 steps): 10 s on 16 vCPUs (AMD EPYC).", "r²SCAN single point with band energies (12 atoms, 189 k-points, bands at 137 k-points): 11 s on 16 vCPUs (AMD EPYC).", "Together these used 45 vCPU-minutes."]}}